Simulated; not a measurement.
{"formula": "Eu2GeS4", "space_group": "P2_1/m", "property": "Bader charges", "method": {"name": "r²SCAN, with Bader's analysis of the density", "program": "our DFT code", "known_error": "In our tests on over 100 crystals, our DFT code's and VASP's mean charges of an element differed by 0.01 e in the median, and by about 0.3 e at most, in perchlorates, where our DFT code's match a calculation with all the electrons."}, "notes": ["A Bader charge is not an oxidation state: in a salt it's usually smaller, and in an alloy it also counts how the atoms share the space.", "Our own script averages the atoms' charges, and gives any maximum of the density on a bond between two like atoms of a non-metal or metalloid to those atoms.", "The remaining notes are on the crystal's structure and ground state.", "A real form can lie above another if it is made at high pressure or temperature. DFT can also misrank two forms, as r²SCAN puts rutile above anatase, and hcp Co above bcc.", "r²SCAN can make the volume of a compound of divalent Eu 5% too small.", "r²SCAN puts europium's filled 4f states too high, so the real gap may be much wider than r²SCAN's.", "r²SCAN can choose the wrong magnetic order, or give one to a crystal that really has none."], "values": {"mean_charges_e": {"Eu": 1.53, "Ge": 1.39, "S": -1.11}, "mean_basin_volumes_Å3": {"Eu": 20.4, "Ge": 12.1, "S": 29.4}}, "structure": {"cell": {"a": 6.674, "b": 6.657, "c": 8.076, "beta": 107.93}, "sites": [["Eu", "2e", 0.2217, 0.25, 0.0547], ["Eu", "2e", 0.2606, 0.25, 0.5651], ["Ge", "2e", 0.7684, 0.25, 0.1973], ["S", "2e", 0.5773, 0.25, 0.3778], ["S", "2e", 0.5898, 0.25, 0.9173], ["S", "4f", 0.0072, 0.0041, 0.7427]], "relaxed_in": "r²SCAN", "starting_structure": "a calculated one from the Materials Project"}, "ground_state": {"method": "r²SCAN", "program": "our DFT code", "energy_above_hull_meV_per_atom": 7, "magnetic_order": "ferromagnetic"}, "notes_on_the_results": {"notes": ["The remaining notes are on the crystal's structure and ground state.", "The crystal lies 7 meV per atom above another structure of this formula, one from the Materials Project in space group P2_1."]}, "run_times": {"this_property": ["Our DFT code, r²SCAN single point with Bader charges (14 atoms, 120 k-points, spin-polarised): 50 s on 16 vCPUs (AMD EPYC)."]}}